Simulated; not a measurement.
{"formula": "TiTaAu", "space_group": "P4/nmm", "property": "relaxed structure and formation energy", "method": {"name": "r²SCAN", "program": "our DFT code", "known_error": "On alloys and other crystals with few anions or none in our tests, it missed measured formation enthalpies by 0.05 eV per atom and volumes by 1.5% on average. Its competing phases and elements may have used any of our builds. Put on one zero, their energies agreed within 0.13 meV per atom in nine of ten, but about one magnetic run in fifty ended in another state."}, "notes": ["The values with spin–orbit coupling rest on a further run, with no atom moved. All the others leave it out. In our tests on six compounds, our DFT code and VASP differed by 0.01 eV per atom on average in the coupling's effect on the formation energy.", "The hull is built from a list of measured and predicted phases of these elements, in the same method. Most of those were relaxed by a learned potential and then loosely by DFT, which in a few left the potential's cell as it was.", "In our tests the cohesive energies of 22 transition metals missed by 0.4 eV per atom on average, and a compound carries its elements' errors in proportion.", "The states at the Fermi level are averaged over about 0.1 eV.", "The formation energy is relative to ω-Ti (lower in r²SCAN than its usual form), bcc Ta and fcc Au.", "Our list of phases has no other structure of this formula, so none was compared."], "values": {"formation_energy_eV_per_atom": -0.305, "energy_above_hull_meV_per_atom": 17, "cohesive_energy_eV_per_atom": 5.66, "band_gap_eV": 0.0, "states_at_fermi_level_per_eV_per_atom": 0.85, "unenhanced_sommerfeld_coefficient_mJ_per_K2_per_mol_of_atoms": 2.0, "density_g_per_cm3": 13.68, "volume_Å3_per_atom": 17.23, "magnetic_order": "none", "formation_energy_with_spin_orbit_eV_per_atom": -0.324, "band_gap_with_spin_orbit_eV": 0.0, "states_at_fermi_level_with_spin_orbit_per_eV_per_atom": 0.86, "dimensions_of_bonding": 3, "is_polar": false, "nearest_neighbours_Å": {"Ti–Au": 2.74, "Ta–Ta": 2.8}, "neighbours": {"Ti": "5 Au (4 at 2.74 and 1 at 3.06 Å), 5 Ta (4 at 2.88 and 1 at 3.14 Å) and 4 Ti at 3.35 Å", "Ta": "8 Ta (4 at 2.80 and 4 at 3.35 Å), 5 Ti (4 at 2.88 and 1 at 3.14 Å) and 1 Au at 3.03 Å", "Au": "5 Ti (4 at 2.74 and 1 at 3.06 Å), 4 Au at 2.90 Å and 1 Ta at 3.03 Å"}, "lowest_mixture_of_other_formulas": [{"formula": "TiAu", "space_group": "Pmma", "share_of_atoms": 0.667, "formation_energy_eV_per_atom": -0.478, "structure_is_from": "the Materials Project"}, {"formula": "Ta", "space_group": "P-42_1m", "share_of_atoms": 0.333, "formation_energy_eV_per_atom": -0.01, "lies_below_the_elements_reference": true, "structure_is_from": "the Materials Project"}], "energy_above_that_mixture_meV_per_atom": 17}, "structure": {"origin_choice": 2, "cell": {"a": 3.347, "c": 9.229}, "sites": [["Ti", "2c", 0.25, 0.25, 0.2409], ["Ta", "2c", 0.25, 0.25, 0.5809], ["Au", "2c", 0.25, 0.25, 0.9094]], "relaxed_in": "r²SCAN", "before_relaxation": {"source": "a guess, made by putting other elements into a known structure and scaling its cell", "space_group": "P4/nmm", "origin_choice": 2, "cell": {"a": 3.338, "c": 9.4}, "sites": [["Ti", "2c", 0.25, 0.25, 0.2264], ["Ta", "2c", 0.25, 0.25, 0.5908], ["Au", "2c", 0.25, 0.25, 0.9294]]}}, "notes_on_the_results": {"notes": ["DFT reaches this structure both by itself and after a learned potential has taken the relaxation's first steps. No distortion of lower symmetry was looked for, except any that an order of spins or orbitals brings, so the crystal may be unstable against one.", "No lower state came from starting with parallel or opposed spins."]}, "run_times": {"relaxation_and_ground_state": ["The learned potential PET-MAD, first guess at the structure, which DFT may not use (6 atoms): 10 s on 4 vCPUs (AMD EPYC).", "Our DFT code, r²SCAN single point, 18 runs: from 6 s (6 atoms, 324 k-points, spin-polarised, light settings) to 54 s (12 atoms, 192 k-points, spin-polarised, light settings) on 4 vCPUs (AMD EPYC), summing to 5.0 min.", "Our DFT code, r²SCAN single point (12 atoms, 192 k-points, spin-polarised, light settings): 14 s on 16 vCPUs (AMD EPYC).", "Our DFT code, r²SCAN relaxation, 2 runs (6 atoms): 10 s (128 k-points, 5 steps) and 15 s (384 k-points, 6 steps) on 4 vCPUs (AMD EPYC).", "Our DFT code, r²SCAN single point with band energies (6 atoms, 432 k-points, bands at 205 k-points): 19 s on 4 vCPUs (AMD EPYC).", "Our DFT code, r²SCAN single point with density of states (6 atoms, 216 k-points, 1,728-point k-mesh for the density of states): 14 s on 4 vCPUs (AMD EPYC).", "Our DFT code, r²SCAN+SOC single point with density of states (6 atoms, 216 k-points, 1,728-point k-mesh for the density of states): 16 s on 16 vCPUs (AMD EPYC).", "Together these used 32 vCPU-minutes."]}}